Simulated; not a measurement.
{"step": "SiBr2Cl2* → SiBrCl2* + Br*", "face": "TaSi₂(10-12)", "about": "Part of a network of reactions for the thermal atomic layer deposition of TaSi2 on itself. The slab was cut from the crystal at rev-vdW-DF2's lattice (a = 4.800, c = 6.586 Å), and is 7.6 Å thick, with its lowest 52% of atoms held and Si outermost. In rev-vdW-DF2 it had the lowest surface energy of 24 endings of 6 low-index faces that aren't polar, each in its smallest cell, at chemical potentials midway between those of the film's equilibria with its two neighbouring solids. In rev-vdW-DF2's tests of this slab with Cl, CO and an adatom, a finer k-mesh than the energies' moved an energy of adsorption by up to 0.009 eV (0.6%), a wider cell (where the site was the same) by 0.01 eV (0.7%), and more held layers by 0.06 eV (3.8%), where the percentages are of those energies' mean size.", "method": "Plane-wave PAW DFT in our DFT code. rev-vdW-DF2 made the structures and vibrations, from starts that learned potentials proposed, and r²SCAN+rVV10, optB88-vdW and RPBE are single points on those structures. optB88-vdW is close kin to rev-vdW-DF2, so their agreement shows little, and RPBE has no dispersion, so it binds large fragments too weakly. A star marks what is adsorbed. Each fragment is alone in its cell on a clean face, where a film that grows is crowded and rough. Energies are electronic, with no zero-point energy unless they say so. The slab is Ta27Si60, with its lowest 45 atoms held, in a cell of 1.53 nm² by 27.5 Å, with a dipole correction. Its k-mesh is 2×2 shifted for structures and 3×3 shifted for energies, which are extrapolated from a Gaussian smearing of 0.2 eV. Each energy had a search for lower electronic states. rev-vdW-DF2's also tested for a magnet, and the other methods have spin only where it found one. Wavenumbers are with the slab held still, so by the reduced mass the stretch of a bond to one of its atoms is too low, by up to about half where that atom is much the lighter. Reactants and products are each at their lowest found, and apart, from runs that aren't among those timed here. For a metal complex that any cycle doses, a whole silane, H2, O2, O3 and N2O, that is only among the forms in which it lands from the gas. Free molecules and solids were relaxed in rev-vdW-DF2 too, in cells and meshes of their own, and each method has one cutoff for them and the slab. Atoms count as bonded within 1.22 times the sum of their covalent radii plus 0.1 Å, and hollows of different stacking aren't told apart.", "search": "The learned potential PET-MAD began 18 scans and 40 guesses with the bonds half made, and refined the lowest, which it also tried at 24 other places. Another learned potential climbed from 32 copies of the lowest tops. DFT tried 4 of the lowest paths, and a lower one may exist. Moves between sites and conformers are taken to be faster than the step. One calculator jumped between all these structures, which is the likely cause of any warning on its trajectory's energy.", "known_errors": ["Against 15 barriers of small molecules on Ru, Rh, Ir and NiAl, derived from measurements (three are those of functionals that match molecular beams, one of them RPBE), the mean absolute error was 0.41 eV (46% of the mean size) in rev-vdW-DF2, 0.50 (55%) in r²SCAN+rVV10, 0.35 (39%) in optB88-vdW and 0.16 (18%) in RPBE. On average rev-vdW-DF2 put the 7 from the gas 0.56 eV (77%) too low, the 5 splittings on the surface 0.29 eV (31%) too low and the 3 recombinations 0.28 eV (22%) too high. In rev-vdW-DF2, 29 differences between them of over 0.2 eV (0.87 on average) were 58% off, and 86% had the right sign. So rev-vdW-DF2 missed our pass mark (0.2 eV and 25%, with differences under 50% off and 85% right in sign). RPBE met it. Trends between faces are barely tested. No measured case had a halogen, a precursor or a large ligand, or was on Mo or a silicide.", "A random 162 steps were searched again on PET-MAD alone, about three times as hard and from another seed. In rev-vdW-DF2 its top was over 0.1 eV lower (about 14% of a typical barrier) in 24, and that much higher in 11. Only 10 of the lower ones were converged saddles that lead to the products, and those were at most 0.5 eV lower.", "As a test of the program alone, VASP made r²SCAN+rVV10 single points on the same structures for 1099 steps of smaller fragments without spin. Its barriers differed from our DFT code's by a mean 0.004 eV (0.6% of their mean size), and by at most 0.03."], "outcome": "The top is a saddle that was converged on DFT's forces, with a negative curvature along its mode. DFT relaxations from its two sides gave the structures before and after it. Those could stop at 0.05 eV/Å, so either may be a shelf and no true minimum.", "top_above_the_reactants_eV": {"rev-vdW-DF2": 0.36, "r²SCAN+rVV10": 0.45, "optB88-vdW": 0.41, "RPBE": 0.61, "range": "0.25 eV, 55% of their mean size (0.09 eV without RPBE)"}, "top_above_the_free_molecule_eV": {"rev-vdW-DF2": -0.12, "r²SCAN+rVV10": -0.03, "optB88-vdW": -0.18, "RPBE": 0.86, "range": "1.04 eV, 350% of their mean size (0.15 eV without RPBE)", "signs": "differ, but only by RPBE's"}, "reaction_energy_eV": {"rev-vdW-DF2": -1.32, "r²SCAN+rVV10": -1.29, "optB88-vdW": -1.18, "RPBE": -0.75, "range": "0.57 eV, 50% of their mean size (0.14 eV without RPBE)", "signs": "agree"}, "rates": {"about": "By transition-state theory, at kT/h over the highest in free energy of the top and the two sides, with no tunnelling, diffusion or count of equivalent paths. Where two fragments meet, a constant is per site, and is to be multiplied by both coverages. The adsorbate's atoms vibrate harmonically on a rigid slab, with imaginary modes and those under 50 cm⁻¹ raised to that, which understates the entropy of what is loosely bound.", "°C": [200, 300, 400], "forward": {"rev-vdW-DF2_zero_point_change_to_the_top_eV": -0.02, "rev-vdW-DF2_prefactor_over_the_top_at_300_°C_per_s": "3.1e+12", "log10_rate_constant_per_s": {"rev-vdW-DF2": [8.9, 9.6, 10.0], "r²SCAN+rVV10": [7.9, 8.7, 9.3], "optB88-vdW": [8.3, 9.1, 9.6], "RPBE": [6.2, 7.3, 8.1], "range": [2.7, 2.3, 1.9], "range_without_RPBE": [1.0, 0.9, 0.7]}}, "backward": {"rev-vdW-DF2_zero_point_change_to_the_top_eV": 0.0, "rev-vdW-DF2_prefactor_over_the_top_at_300_°C_per_s": "3.6e+12", "log10_rate_constant_per_s": {"rev-vdW-DF2": [-5.4, -2.2, 0.0], "r²SCAN+rVV10": [-6.0, -2.8, -0.5], "optB88-vdW": [-4.4, -1.5, 0.6], "RPBE": [-2.0, 0.5, 2.3], "range": [4.0, 3.3, 2.8], "range_without_RPBE": [1.6, 1.3, 1.1]}}, "from_the_gas": {"about": "Of an ideal gas that is trapped at every collision, and then either leaves or takes this step, on 15 sites a nm².", "collisions_per_site_and_s_at_10_Pa": [5000.0, 4600.0, 4200.0], "log10_chance_per_collision": {"rev-vdW-DF2": [-3.6, -3.6, -3.6], "r²SCAN+rVV10": [-4.5, -4.4, -4.3], "optB88-vdW": [-2.9, -3.1, -3.2], "RPBE": [-14.1, -12.3, -11.0], "range": [11.2, 9.2, 7.8], "range_without_RPBE": [1.6, 1.3, 1.1]}}}, "in_rev-vdW-DF2": {"apart": {"SiBr2Cl2*": "no bond to the slab", "Br*": "Br to 1 Si and 1 Ta", "SiBrCl2*": "Si to 1 Ta; Br to 1 Ta"}, "along_the_path": {"before": {"eV_against_the_top_on_the_structures_mesh": -0.29, "parting_Si2–Br4_Å": 2.21, "bonded": "no bond to the slab"}, "top": {"eV_against_the_top_on_the_structures_mesh": 0.0, "parting_Si2–Br4_Å": 2.36, "bonded": "Br to 1 Ta"}, "after": {"eV_against_the_top_on_the_structures_mesh": -1.14, "parting_Si2–Br4_Å": 3.65, "bonded": "Si to 1 Si; Br to 1 Si and 1 Ta"}}, "at_the_top": {"bonds_to_the_slab_Å": {"Br4–Ta(s)": [2.87]}, "own_bonds_Å": {"Cl1–Si2": 2.07, "Si2–Cl3": 2.07, "Si2–Br4": 2.36, "Si2–Br5": 2.24}, "bader_charge_e": -0.21, "bader_charges_e": {"Cl1": -0.71, "Si2": 2.37, "Cl3": -0.71, "Br4": -0.55, "Br5": -0.61}, "work_function_eV": {"clean": 4.94, "with_it": 5.04}, "d_band_centre_of_the_bonded_atoms_when_clean_eV": 0.62, "largest_move_of_a_slab_atom_Å": 0.14, "wavenumbers_cm-1": "85i 15 29 40 51 53 90 105 118 153 165 239 402 486 525", "structure_Å": "Cl1 0.00 0.00 4.97; Si2 0.23 -0.53 2.98; Cl3 2.25 -0.92 2.86; Br4 -0.58 1.50 2.09; Br5 -1.13 -2.30 2.77; Ta(s) -1.07 1.05 -0.70"}}, "notes": ["SiBr2Cl2* is taken as it lands from the gas, with no full bond from its Si to the slab. A form with one may be much lower, and may be the one in which it lands on another face.", "In RPBE the reactant lies above the free molecule at this structure, so that method's rates here mean little."], "run_times": ["a search for a fragment's poses with the learned potential PET-MAD (92 atoms): 923 s on 16 vCPUs (AMD EPYC).", "a search for a step's saddles with the learned potential PET-MAD (92 atoms): 1,605 s on 16 vCPUs (AMD EPYC).", "rev-vdW-DF2 search for a saddle and its ends in our DFT code, with the learned potential PET-MAD choosing the steps, 2 runs (92 atoms): 1,050 to 1,727 s each on 16 vCPUs (AMD EPYC).", "rev-vdW-DF2 relaxation of a slab in our DFT code (87 atoms): 36 s on 16 vCPUs (AMD EPYC).", "rev-vdW-DF2 single point on a slab in our DFT code, with a search for lower electronic states, 3 runs (87 to 92 atoms): 43 to 578 s each on 16 vCPUs (AMD EPYC).", "r²SCAN+rVV10 single point on a slab in our DFT code, with a search for lower electronic states, 2 runs (87 to 92 atoms): 253 to 309 s each on 16 vCPUs (AMD EPYC).", "optB88-vdW single point on a slab in our DFT code, with a search for lower electronic states, 2 runs (87 to 92 atoms): 99 to 106 s each on 16 vCPUs (AMD EPYC).", "RPBE single point on a slab in our DFT code, with a search for lower electronic states, 2 runs (87 to 92 atoms): 56 to 67 s each on 16 vCPUs (AMD EPYC).", "searches for saddles and their ends with a learned potential, and not DFT (92 atoms): 15 s on one shared H100.", "rev-vdW-DF2 force constants of an adsorbate by finite differences in our DFT code (92 atoms): 867 s on 16 vCPUs (AMD EPYC)."]}